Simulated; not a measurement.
{"formula": "C12H15NO6", "space_group": "P2_1", "property": "Bader charges", "method": {"name": "r²SCAN+rVV10, with Bader's analysis of the density", "program": "our DFT code", "known_error": "In our tests on over 100 crystals, our DFT code's and VASP's mean charges of an element differed by 0.01 e in the median, and by about 0.3 e at most, in perchlorates, where our DFT code's match a calculation with all the electrons."}, "notes": ["Sites are numbered by element in the order of the structure's list, and are given only where an element's atoms differ by 0.05 e or more.", "A Bader charge is not an oxidation state: in a salt it's usually smaller, and in an alloy it also counts how the atoms share the space.", "Our own script averages the atoms' charges, and gives any maximum of the density on a bond between two like atoms of a non-metal or metalloid to those atoms.", "The remaining notes are on the crystal's structure and ground state.", "In a crystal of molecules, the gap in r²SCAN+rVV10 was typically 35 to 45% narrower than by G₀W₀ in our tests."], "structure": {"cell": {"a": 8.376, "b": 8.913, "c": 8.944, "beta": 114.55}, "sites": [["C", "2a", -0.0087, 0, 0.2712], ["C", "2a", 0.0116, 0.7425, 0.5875], ["C", "2a", 0.1076, 0.6112, 0.2604], ["C", "2a", 0.1084, 0.6125, 0.6832], ["C", "2a", 0.148, 0.3806, 0.1519], ["C", "2a", 0.1622, 0.2538, 0.464], ["C", "2a", 0.1646, 0.0125, 0.3207], ["C", "2a", 0.2694, 0.1396, 0.4239], ["C", "2a", 0.2852, 0.2612, 0.1689], ["C", "2a", 0.3855, 0.2102, 0.3472], ["C", "2a", 0.4161, 0.2735, 0.9709], ["C", "2a", 0.4328, 0.8258, 0.0639], ["H", "2a", -0.0054, 0.5634, 0.2737], ["H", "2a", 0.0819, 0.4051, 0.8006], ["H", "2a", 0.0634, 0.6782, 0.1484], ["H", "2a", 0.0881, 0.8262, 0.5581], ["H", "2a", 0.1865, 0.6778, 0.3676], ["H", "2a", 0.235, 0.3467, 0.5411], ["H", "2a", 0.2166, 0.168, 0.0891], ["H", "2a", 0.2386, 0.9284, 0.288], ["H", "2a", 0.3126, 0.0879, 0.7422], ["H", "2a", 0.3284, 0.8782, 0.9587], ["H", "2a", 0.38, 0.7302, 0.105], ["H", "2a", 0.4562, 0.3055, 0.4226], ["H", "2a", 0.4842, 0.9069, 0.1645], ["H", "2a", 0.4821, 0.1265, 0.3502], ["H", "2a", 0.5134, 0.3819, 0.1922], ["O", "2a", -0.0057, 0.3736, 0.0589], ["O", "2a", 0.2225, 0.4935, 0.2547], ["O", "2a", 0.2664, 0.5963, 0.72], ["O", "2a", 0.2974, 0.1929, 0.8725], ["O", "2a", 0.3149, 0.0061, 0.6644], ["O", "2a", 0.4025, 0.0809, 0.5758], ["N", "2a", 0.4114, 0.3197, 0.1113]], "relaxed_in": "r²SCAN+rVV10", "starting_structure": "a measured one from the Crystallography Open Database"}, "values": {"mean_charges_e": {"C": 0.43, "H": 0.14, "O": -1.01, "N": -1.3}, "charges_of_unlike_sites_e": {"C1": -0.03, "C2": -0.04, "C3": 0.41, "C4": 0.99, "C5": 1.66, "C6": -0.07, "C7": -0.06, "C8": 0.47, "C9": 0.39, "C10": 0.0, "C11": 1.51, "C12": -0.04, "H1": 0.08, "H2": 0.1, "H3": 0.08, "H4": 0.11, "H5": 0.05, "H6": 0.09, "H7": 0.1, "H8": 0.07, "H9": 0.65, "H10": 0.06, "H11": 0.06, "H12": 0.06, "H13": 0.07, "H14": 0.08, "H15": 0.5, "O1": -1.23, "O2": -1.16, "O3": -1.18, "O4": -1.27, "O5": -0.67, "O6": -0.54}, "mean_basin_volumes_Å3": {"C": 8.4, "H": 5.9, "O": 16.1, "N": 13.6}}, "ground_state": {"method": "r²SCAN+rVV10", "program": "our DFT code", "energy_above_hull_meV_per_atom": 304, "magnetic_order": "none"}, "run_times": {"this_property": ["Our DFT code, r²SCAN+rVV10 single point with Bader charges (68 atoms, 72 k-points): 61 s on 16 vCPUs (Intel Xeon)."]}}